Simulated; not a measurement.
{"formula": "LaZnSbS", "space_group": "R-3m", "property": "phonon spectrum", "method": {"name": "harmonic phonons by finite displacements in r²SCAN+rVV10", "program": "The DFT code for the forces and phonopy 4.13 for the interpolation, with our own scripts for the force constants and sums", "known_error": "In our tests on crystals that r²SCAN makes metals without moments, the entropy at 298 K was typically 2% from the measured one and at worst 13% too low (13 crystals), the highest optical frequency at Γ, without any longitudinal shift, typically 4% and at worst 14% (14), and the zone's boundary wasn't tested."}, "notes": ["The force constants are from frozen waves at 4 distinct wavevectors, on a superlattice that is at least 9 Å across. The softest waves were calculated again with more k-points.", "The electrons are smeared by 0.15 eV, which weakens any anomaly that comes from the Fermi surface.", "On a superlattice under 10 Å across the displacements may be off by 5% or more, since it has few of the long waves on which they rest.", "The sums over the modes are given whether or not the crystal survives to each temperature, and leave out anharmonicity, thermal expansion and the electrons' part.", "The k-points can move a metal's low modes far: in our tests a denser mesh raised one by half in one metal, and made a large imaginary one real in another.", "An instability that the Fermi surface causes between the calculated wavevectors could be missed, as could a weak one to a uniform strain.", "The Debye temperature is that of a Debye spectrum with the same mean frequency, and can lie far from the usual one, which rests on the sound waves.", "The dispersion's lines are in the reciprocal axes of the conventional cell, and run from Γ up to the wave that doubles the primitive cell. A point with * is interpolated, which is least sure for the lowest branches, and can make a real mode imaginary. On a superlattice under 10 Å across, a low mode with * can be off by half or more, as one was in our test of HfVGe.", "Wavevectors q are in the reciprocal axes of the conventional cell.", "The values leave out spin–orbit coupling."], "caution": "Some of these results are doubtful; see the notes after them.", "structure": {"cell": {"a": 4.583, "c": 35.09}, "sites": [["La", "6c", 0, 0, 0.1125], ["Zn", "6c", 0, 0, 0.304], ["Sb", "6c", 0, 0, 0.383], ["S", "6c", 0, 0, 0.1965]], "relaxed_in": "r²SCAN+rVV10", "starting_structure": "a calculated one from the Alexandria database"}, "values": {"has_imaginary_modes": false, "highest_frequency_cm-1": 296, "optical_frequencies_at_gamma_cm-1": [34, 34, 63, 63, 79, 79, 91, 94, 112, 141, 145, 145, 151, 152, 152, 229, 238, 245, 245, 273, 273], "frequencies_at_zone_boundary_cm-1": {"q = (0, 0, 3/2)": [13, 13, 34, 34, 53, 59, 60, 60, 79, 79, 94, 132, 143, 145, 145, 152, 152, 165, 238, 246, 246, 260, 272, 272], "q = (0, 1/2, 1)": [47, 57, 60, 61, 70, 80, 80, 86, 98, 112, 127, 130, 140, 140, 141, 147, 157, 162, 200, 207, 235, 276, 285, 295], "q = (1/2, 0, 1/2)": [48, 53, 60, 69, 71, 74, 77, 84, 96, 113, 131, 135, 136, 138, 140, 147, 152, 165, 200, 205, 235, 276, 284, 296]}, "dispersion_cm-1": {"(ζ, 0, 0)": {"ζ = 0": [0, 0, 0, 34, 34, 63, 63, 79, 79, 91, 94, 112, 141, 145, 145, 151, 153, 153, 229, 238, 245, 245, 273, 273], "ζ = 3/8*": [47, 53, 55, 65, 66, 68, 83, 87, 96, 111, 126, 127, 134, 138, 141, 148, 154, 162, 202, 208, 237, 276, 280, 293], "ζ = 3/4*": [42, 44, 52, 54, 57, 77, 79, 80, 94, 98, 116, 121, 135, 142, 143, 150, 154, 160, 214, 227, 241, 270, 275, 286], "ζ = 9/8*": [26, 31, 39, 43, 55, 60, 68, 78, 79, 89, 96, 126, 138, 144, 148, 151, 152, 160, 226, 244, 245, 258, 273, 278], "ζ = 3/2": [47, 57, 60, 61, 70, 80, 80, 86, 98, 112, 127, 130, 140, 140, 141, 147, 157, 162, 200, 207, 235, 276, 285, 295]}, "(ζ, ζ, 0)": {"ζ = 0": [0, 0, 0, 34, 34, 63, 63, 79, 79, 91, 94, 112, 141, 145, 145, 151, 153, 153, 229, 238, 245, 245, 273, 273], "ζ = 1/6*": [45, 51, 60, 61, 62, 69, 82, 91, 93, 95, 115, 123, 130, 136, 146, 151, 153, 156, 209, 211, 243, 268, 282, 284], "ζ = 1/4*": [60, 63, 63, 73, 77, 78, 80, 96, 100, 106, 119, 126, 132, 136, 147, 151, 153, 154, 198, 201, 249, 273, 285, 289], "ζ = 1/3*": [66, 67, 68, 70, 82, 89, 90, 95, 96, 114, 123, 124, 131, 131, 150, 150, 150, 153, 196, 197, 255, 278, 280, 290], "ζ = 1/2": [47, 57, 60, 61, 70, 80, 80, 86, 98, 112, 127, 130, 140, 140, 141, 147, 157, 162, 200, 207, 235, 276, 285, 295]}, "(0, 0, ζ)": {"ζ = 0": [0, 0, 0, 34, 34, 63, 63, 79, 79, 91, 94, 112, 141, 145, 145, 151, 153, 153, 229, 238, 245, 245, 273, 273], "ζ = 3/8*": [5, 5, 16, 34, 34, 62, 62, 79, 79, 86, 94, 115, 145, 145, 145, 151, 152, 152, 231, 242, 245, 245, 273, 273], "ζ = 3/4*": [9, 9, 31, 34, 34, 62, 62, 77, 79, 79, 94, 123, 145, 145, 146, 152, 152, 155, 234, 246, 246, 250, 273, 273], "ζ = 9/8*": [12, 12, 34, 34, 44, 61, 61, 67, 79, 79, 94, 129, 144, 145, 145, 152, 152, 162, 237, 246, 246, 257, 272, 272], "ζ = 3/2": [13, 13, 34, 34, 53, 59, 60, 60, 79, 79, 94, 132, 143, 145, 145, 152, 152, 165, 238, 246, 246, 260, 272, 272]}}, "density_of_states": {"bin_width_cm-1": 20, "percent_of_modes": [0, 2, 10, 15, 12, 5, 14, 16, 1, 2, 5, 2, 4, 6, 6]}, "mean_frequency_cm-1": 140, "mean_frequency_by_element_cm-1": {"La": 107, "Zn": 110, "Sb": 107, "S": 234}, "debye_temperature_of_the_mean_frequency_K": 268, "widest_gap_cm-1": 31, "branch_groups": [{"branches": 18, "range_cm-1": [0, 165], "kinetic_energy_percent": {"Zn": 33, "Sb": 33, "La": 30}}, {"branches": 6, "range_cm-1": [196, 296], "kinetic_energy_percent": {"S": 90, "La": 10}}], "zero_point_energy_meV_per_atom": 26.0, "vibrational_free_energy_meV_per_atom": {"50 K": 25, "100 K": 19, "200 K": -5, "298 K": -40, "600 K": -192, "1000 K": -453}, "vibrational_entropy_J_per_K_mol_atoms": {"50 K": 5.8, "100 K": 15.6, "200 K": 29.8, "298 K": 39.1, "600 K": 56.1, "1000 K": 68.7}, "isochoric_heat_capacity_J_per_K_mol_atoms": {"50 K": 10.1, "100 K": 17.8, "200 K": 22.6, "298 K": 23.8, "600 K": 24.6, "1000 K": 24.8}, "isochoric_specific_heat_at_298_K_J_per_g_K": 0.266, "mean_on_site_force_constant_N_per_m": {"La": 119, "Zn": 53, "Sb": 93, "S": 110}, "rms_displacement_along_one_axis_at_298_K_Å": {"La": 0.098, "Zn": 0.127, "Sb": 0.102, "S": 0.1}, "rms_displacement_along_one_axis_at_0_K_Å": {"La": 0.038, "Zn": 0.053, "Sb": 0.04, "S": 0.052}, "rms_displacement_by_axis_at_298_K_Å": {"La": {"c": 0.104, "perpendicular to c": 0.096}, "Zn": {"c": 0.13, "perpendicular to c": 0.125}, "Sb": {"c": 0.098, "perpendicular to c": 0.104}, "S": {"c": 0.103, "perpendicular to c": 0.099}}}, "ground_state": {"method": "r²SCAN+rVV10", "program": "dft", "energy_above_hull_meV_per_atom": 66, "magnetic_order": "none"}, "notes_on_the_results": {"notes": ["The zone's boundary is listed only where a wave doubles the cell. The softest mode there has 38% of its kinetic energy on La, 37% on Sb and 17% on Zn, and moves the atoms mostly perpendicular to c.", "It's calculated as a metal, without LO–TO splitting, so if the real crystal has a gap, the top of each band of modes may be too low.", "The remaining notes are on the crystal's structure and ground state.", "The ground state's bands, in r²SCAN+rVV10, touch or overlap only slightly, and that functional can close a real gap."]}, "run_times": {"this_property": ["r²SCAN+rVV10 single point (8 atoms, 512 k-points): 28 s on 4 vCPUs (AMD EPYC).", "r²SCAN+rVV10 single point, 33 runs: from 12 s (8 atoms, 1,024 k-points) to 2.1 min (16 atoms, 512 k-points) on 16 vCPUs (AMD EPYC), summing to 35 min.", "phonopy, phonon spectrum and thermal properties from given force constants (8 atoms): 2 s on 4 vCPUs (AMD EPYC).", "phonopy, phonon density of states from given force constants (8 atoms): 2 s on 4 vCPUs (AMD EPYC).", "phonopy, phonon dispersion from given force constants (8 atoms): 1 s on 4 vCPUs (AMD EPYC).", "Together these used 9.4 vCPU-hours."]}}